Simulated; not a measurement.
{"formula": "La2Co2In2C", "space_group": "C2/m", "property": "magnetic ordering temperature, exchange couplings and magnons", "method": {"name": "r²SCAN linear response, with a classical Monte Carlo", "program": "The DFT code and UppASD 6.0.2"}, "notes": ["The spins are turned slightly, with all the electrons free to relax, and the energy is mapped on E = −Σ J e·e over pairs of unit vectors, so a positive J favours parallel spins.", "The Curie–Weiss temperature is much rougher than an ordering temperature, and can have the wrong sign where couplings compete.", "A coupling's neighbours are the number of such pairs that an atom of its first site has, on average.", "The remaining notes are on the crystal's structure and ground state.", "r²SCAN puts the magnetic metals Cr, Fe and Co too low in energy beside many of their compounds, so one that has been made can seem unstable, most of all where that element is among its competing phases."], "caution": "Some of these results are doubtful; see the notes after them.", "values": {"neel_temperature_K": 65, "mean_field_temperature_K": 204, "curie_weiss_temperature_K": -149, "model_keeps_the_order": true, "magnon_bandwidth_meV": 177, "fastest_magnon_speed_km_per_s": 78, "mean_spins_with_what_they_induce_μB": {"Co": 0.53}, "chief_couplings": [{"pair": "Co–Co", "distance_Å": 3.44, "neighbours": 1, "spins": "opposed", "J_meV": -39.6}, {"pair": "Co–Co", "distance_Å": 4.03, "neighbours": 2, "spins": "opposed", "J_meV": 0.5}, {"pair": "Co–Co", "distance_Å": 4.38, "neighbours": 2, "spins": "parallel", "J_meV": -2.2}, {"pair": "Co–Co", "distance_Å": 5.57, "neighbours": 2, "spins": "opposed", "J_meV": -3.0}, {"pair": "Co–Co", "distance_Å": 5.92, "neighbours": 4, "spins": "opposed", "J_meV": -0.36}, {"pair": "Co–Co", "distance_Å": 6.58, "neighbours": 4, "spins": "parallel", "J_meV": 1.9}, {"pair": "Co–Co", "distance_Å": 7.39, "neighbours": 2, "spins": "opposed", "J_meV": 1.5}]}, "structure": {"cell": {"a": 11, "b": 4.379, "c": 7.418, "beta": 124.93}, "sites": [["La", "4i", 0.4375, 0, 0.1696], ["Co", "4i", 0.1801, 0, 0.2286], ["In", "4i", 0.1789, 0, 0.5894], ["C", "2a", 0, 0, 0]], "relaxed_in": "r²SCAN", "starting_structure": "a calculated one from the Alexandria database"}, "ground_state": {"method": "r²SCAN", "program": "dft", "energy_above_hull_meV_per_atom": 112, "magnetic_order": "antiferromagnetic"}, "notes_on_the_results": {"notes": ["The state that began with all its spins parallel has lost its moments, and lies 5.2 meV per spin above this order in r²SCAN, which is far less than parallel spins do in the model. So its spins don't follow the model, and none of these values can be relied on.", "In this calculation it is a metal.", "All of one atom's couplings add up to: Co +52.8 meV. In such a sum each counts as positive where it favours this order. The model fades them out between 12 and 24 Å, and each sum is of the faded ones, though the chief couplings are given whole. In the model, parallel spins lie 46 meV per spin above this order, with the structure held.", "This order isn't quite stable in the model, but cooling it in UppASD finds nothing that is lower by a thousandth of its energy.", "In one direction its order has next to no stiffness, since its layers or chains are hardly coupled or since couplings cancel, and a lone layer or chain of such spins never quite orders. So the Monte Carlo's figure is only an estimate: the temperature at which the order spreads across the finite sample that was simulated, or across one of its layers. Whether and where the real crystal orders would depend on its anisotropy and on quantum fluctuations, which are left out.", "The magnons are from linear spin-wave theory without anisotropy. The long waves' speed in the slowest direction couldn't be settled. The higher magnons would be broadened by the electrons' spin flips. The model holds these small moments at a fixed size, so its magnons may be far off.", "The response is on a k-mesh of 400 points, with a smearing of 0.1 eV.", "Moments this small change their size as they turn, which the model leaves out, so the temperatures may be wrong by a factor of two or more.", "A metal's distant couplings converge slowly. In our test on 142 metals of up to 16 atoms, by the force theorem, a k-mesh 1.5 times as fine, with the couplings faded out by 36 Å, changed the mean-field temperature by a median 1%. It changed those stiffnesses and magnon speeds that we would give as values by a median 3%, and one in ten by over 14%, and it reversed the order's stability against small turns in 9 of the metals.", "The remaining notes are on the crystal's structure and ground state.", "DFT often gives a metal weak moments that the real one lacks, so this one's may not be real."]}, "run_times": {"this_property": ["r²SCAN single point (14 atoms, 60 k-points, spin-polarised, light settings): 29 s on 4 vCPUs (AMD EPYC).", "r²SCAN single point with exchange couplings (14 atoms, 400 k-points, spin-polarised): 21 min on 16 vCPUs (Intel Xeon).", "UppASD, classical Heisenberg Monte Carlo temperature scan with the model's ground state and spin waves (4 spins and 1,574 couplings per cell, supercells of some thousands of spins): 8.9 min on 2 vCPUs (AMD EPYC).", "Together these used 5.9 vCPU-hours."]}}